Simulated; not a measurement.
{"formula": "La4CoN", "space_group": "C2/m", "property": "a calculation that gave no result", "of": {"calculation": "the spins' linear response", "settings": {"transition": "Curie", "functional": "r2SCAN"}}, "method": {"name": "the spins' linear response, for the crystal as relaxed in r²SCAN+rVV10", "program": "dft"}, "caution": "The crystal's structure or ground state is in some doubt; see the notes after the results.", "structure": {"cell": {"a": 13.35, "b": 3.971, "c": 6.559, "beta": 104.36}, "sites": [["La", "4i", 0.1094, 0, 0.3851], ["La", "4i", 0.3846, 0, 0.1485], ["Co", "2a", 0, 0, 0], ["N", "2d", 0, 0.5, 0.5]], "relaxed_in": "r²SCAN+rVV10", "starting_structure": "a calculated one from the Alexandria database"}, "ground_state": {"method": "r²SCAN+rVV10", "program": "dft", "energy_above_hull_meV_per_atom": 93, "magnetic_order": "ferromagnetic", "kind_of_order_is_decided_in_this_method": false}, "notes_on_the_results": {"notes": ["The calculation in r²SCAN gave no ordering temperature. The response couldn't be completed, as happens where a moment dies on the finer mesh or the state is unstable, so there are no values.", "The remaining notes are on the crystal's structure and ground state.", "The magnetic order is undecided, since no order with opposed spins was tried. DFT often gives a metal weak moments that the real one lacks, so this one's may not be real."]}, "run_times": {"this_calculation": ["r²SCAN single point (6 atoms, 96 k-points, spin-polarised, light settings): 11 s on 4 vCPUs (AMD EPYC).", "r²SCAN single point with exchange couplings, stopped by an error (6 atoms, 600 k-points, spin-polarised): 6.0 min on 16 vCPUs (AMD EPYC).", "Together these used 97 vCPU-minutes."]}}